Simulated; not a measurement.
{"formula": "MgAl2O4", "space_group": "Pnma", "property": "effective masses", "method": {"name": "r²SCAN without spin–orbit coupling or phonons, as the bare bands' conductivity masses, averaged over each edge's carriers at 300 K", "program": "The DFT code and BoltzTraP2 26.3.1"}, "notes": ["A carrier's mass is the harmonic mean over directions.", "The distance to the next band is the least at one k-point, among the states within 0.1 eV of the edge.", "The remaining notes are on the crystal's structure and ground state.", "The measured crystal that matches it was made under high pressure, and may be only metastable at normal pressure.", "A real form can lie above another if it is made at high pressure or temperature. DFT can also misrank two forms, as r²SCAN puts rutile above anatase, and hcp Co above bcc.", "The gap in r²SCAN is typically 20 to 30% too narrow, by our tests."], "caution": "Some of these results are doubtful; see the notes after them.", "values": {"electron_mass_mₑ": 0.4, "electron_masses_by_direction_mₑ": {"along b": 0.39, "along a": 0.4, "along c": 0.41}, "electron_density_of_states_mass_mₑ": 0.39, "effective_density_of_conduction_states_at_300_K_per_cm3": 6.2e+18, "conduction_bottom_at": "Γ", "distance_to_the_next_conduction_band_eV": 1.61, "hole_mass_mₑ": 3.6, "hole_masses_by_direction_mₑ": {"along a": 1.9, "along b": 4.0, "along c": 12}, "hole_density_of_states_mass_mₑ": 6.5, "effective_density_of_valence_states_at_300_K_per_cm3": 4.2e+20, "valence_top_at": "Γ", "distance_to_the_next_valence_band_eV": 0.0}, "structure": {"cell": {"a": 8.661, "b": 2.784, "c": 9.932}, "sites": [["Mg", "4c", 0.2451, 0.25, 0.1524], ["Al", "4c", 0.0585, 0.25, 0.3834], ["Al", "4c", 0.0868, 0.25, 0.8967], ["O", "4c", 0.0883, 0.25, 0.5706], ["O", "4c", 0.2992, 0.25, 0.8315], ["O", "4c", 0.3799, 0.25, 0.5292], ["O", "4c", 0.4638, 0.25, 0.2838]], "relaxed_in": "r²SCAN", "starting_structure": "a measured one from the Crystallography Open Database"}, "ground_state": {"method": "r²SCAN", "program": "dft", "energy_above_hull_meV_per_atom": 90, "magnetic_order": "none"}, "notes_on_the_results": {"notes": ["The remaining notes are on the crystal's structure and ground state.", "The crystal lies 90 meV per atom above another structure of this formula, a measured one (COD 9005807) in space group Fd-3m."], "on_the_method": {"known_error": "We have no test on bands as narrow as its holes', whose masses depend strongly on the functional, and whose real carriers often hop as small polarons, while in our tests the electrons' masses of 12 semiconductors were 8% off HSE06's."}}, "run_times": {"this_property": ["r²SCAN single point with band energies, 6 runs (28 atoms, 40 k-points): from 8 s (bands at 56 k-points) to 47 s (bands at 320 k-points) on 16 vCPUs, summing to 2.2 min.", "BoltzTraP2, band interpolation and Boltzmann transport (28 atoms, 8 bands, 533 irreducible k-points): 25 s on 4 vCPUs (AMD EPYC).", "Together these used 37 vCPU-minutes."]}}